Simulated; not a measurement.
{"material": "AuPb₂ on AlGaAs₂(110)", "family": "metallic compounds on III–V and II–VI semiconductors", "design": {"semiconductor": "AlGaAs2", "face": "(110)", "contact": "AuPb2"}, "name": "AuPb₂ on AlGaAs₂(110)", "semiconductor": "AlGaAs2", "semiconductor_face": "(110)", "contact": "AuPb2", "contact_structure": "relaxed from COD 9009123", "contact_space_group": "I4/mcm", "spin": "none, so any magnetic order is left out", "terminating_element": null, "segregated_element": null, "method": "Periodic cells of alternating semiconductor and contact, each with two interfaces and its own orientation of the contact, which takes the strain. The learned potential PET-MAD chose each cell's endings and arrangement. Our DFT code then relaxed all but the semiconductor's middle in r²SCAN (with that build's own PAW datasets, at 480 eV). That build's own runs of the bulk crystals set its energies and levels against tables of the crystals' lattices, energies of formation and HSE06 band edges. Those tables and the comparison with measurements were made beforehand, with older builds of our DFT code. A barrier joins r²SCAN's Fermi level to the bulk's HSE06 band edges through the electrostatic potential in that middle, with spin–orbit coupling in the valence edge. It and the interface energy are means of the cell's two interfaces. The interface energy is against the bulk semiconductor and the strained contact, whose strain energy is the learned potential's, at the chemical potentials given, which are in the middle of any range that is left free, and against the pure element for any added atoms. That with no reservoir has each cell at the potentials that favour it least, of those that the two crystals allow with the difference between the two mixed elements held as given. A relaxation has settled once its forces are under 0.12 eV/Å and the next step promises under 0.03 eV, or once they are under 0.35 eV/Å and two steps have gained under 0.03 eV.", "check_against_measurements": {"summary": "This method failed its comparison with measurements on such contacts. Against 47 published barriers of cleanly laid contacts on III–V crystals, nearly all pure metals and two on an antimony-covered face, it was 0.30 eV off (root mean square), and 0.19 eV too low on average. The difference between two contacts on one crystal was 0.22 eV off, which is worse than the 0.17 eV of predicting none, though the difference between two semiconductors under one metal did beat that. These compounds, the ordered alloys and interface energies are unchecked. So these values are this method's, and aren't known to be a real contact's.", "properties": {}}, "notes": ["arsenic's chemical potential is against its layers as r²SCAN relaxed them, which lie much further apart than in grey arsenic", "every interface is clean and at 0 K; the search lets the outer 3 to 4 Å of each crystal mix, which for a reactive metal can take up most or all of the contact, as that may be only 11 Å thick", "the search is short and can miss the lowest arrangement, and the barriers have no image lowering or band bending", "the k-mesh is shifted to leave out the zone's centre, so states at a band's very edge aren't sampled; a negative barrier means that the Fermi level lies in the band, and its size is rough", "VASP supplied the band edges' small steps from the k-mesh to the true extrema, and the spin–orbit shift", "the two mixed elements' chemical potentials differ as the energies of formation of AlAs and GaAs do, or as nearly as the contact allows", "AlGaAs₂ is an ordered crystal, which stands for the alloy with equal parts", "a parent compound's calculated gap is 0.2 to 0.4 eV too narrow, so this crystal's is probably narrower than the real alloy's"], "electron_barrier_eV": 1.1, "hole_barrier_eV": 0.64, "hse06_band_gap_eV": 1.74, "interface_energy_J_per_m2": 0.67, "interface_energy_with_no_reservoir_J_per_m2": 0.7, "values_are": "means over the cells", "cells_without_a_result": 0, "barrier_standard_error_eV": 0.1, "barrier_standard_error_is": "from the 0.14 eV by which such a contact's cells usually scatter", "chemical_potentials_against_the_elements_eV": {"Al": -0.79, "Ga": -0.45, "As": -0.45, "Au": -0.12, "Pb": -0.06}, "cells": [{"contact_face": "(101)", "contact_strains_percent": [4.9, -6.1], "area_angstrom2": 68.3, "formula": "Al21As42Au13Ga21Pb24", "electron_barrier_eV": 1.14, "hole_barrier_eV": 0.6, "interface_energy_J_per_m2": 0.63, "k_mesh": [4, 4, 1], "largest_force_eV_per_angstrom": 0.078, "relaxation_settled": true, "thickest_mixed_layer_angstrom": 0.0, "contact_atoms": 37, "contact_atoms_over_3.6_angstrom_from_the_semiconductors": 24, "structure_from_the_learned_potential": {"lattice_angstrom": [[4.015, 5.667, 0.0], [-8.029, 5.667, 0.0], [4.33, -1.01, 42.766]], "species": ["Pb", "Pb", "Au", "Au", "Pb", "Pb", "Pb", "Pb", "Au", "Au", "Pb", "Pb", "Au", "Al", "Al", "As", "Al", "As", "As", "As", "As", "As", "Ga", "Ga", "Ga", "Al", "Al", "Al", "As", "As", "As", "Ga", "As", "Ga", "As", "Ga", "As", "Al", "Al", "Al", "As", "As", "As", "Ga", "As", "Ga", "As", "Ga", "As", "Al", "Al", "Al", "As", "As", "As", "Ga", "As", "Ga", "As", "Ga", "As", "Al", "Al", "Al", "As", "As", "As", "Ga", "As", "Ga", "As", "Ga", "As", "As", "As", "As", "Al", "Al", "Al", "Ga", "Ga", "Ga", "As", "As", "As", "As", "Al", "As", "Al", "As", "Al", "Ga", "As", "Ga", "Ga", "As", "As", "Pb", "Pb", "Au", "Au", "Pb", "Pb", "Pb", "Pb", "Au", "Au", "Pb", "Pb", "Pb", "Pb", "Au", "Au", "Pb", "Pb", "Pb", "Pb", "Au", "Au", "Pb", "Pb"], "cartesian_positions_angstrom": [[-0.068, 6.505, -17.192], [-6.165, 6.472, -17.368], [-3.068, 7.258, -17.304], [-1.171, 1.553, -17.176], [-2.971, 4.208, -16.824], [-4.916, 9.64, -16.707], [-1.63, 8.825, -15.246], [-0.064, 3.727, -15.196], [1.685, 7.557, -14.446], [-5.83, 7.7, -14.49], [-8.014, 5.873, -14.269], [-3.605, 6.014, -14.171], [-0.813, 6.585, -13.566], [-2.039, 2.835, -12.138], [-6.046, 8.617, -12.147], [-0.079, 4.402, -12.148], [-1.889, 8.378, -12.036], [-3.921, 9.838, -12.015], [-4.018, 4.276, -11.981], [2.032, 7.069, -10.109], [-6.045, 7.134, -10.126], [-2.001, 7.064, -9.977], [-3.986, 11.306, -10.037], [0.011, 5.655, -10.008], [-4.039, 5.693, -10.0], [-2.005, 2.81, -8.068], [-6.021, 8.484, -8.056], [-2.009, 8.517, -8.009], [-4.02, 9.909, -8.018], [0.004, 4.221, -8.02], [-4.012, 4.243, -8.018], [-4.015, 5.667, -6.022], [-2.007, 7.089, -6.022], [4.015, 5.667, -6.022], [-6.022, 7.089, -6.022], [-0.0, 5.667, -6.022], [-2.007, 1.422, -6.022], [-2.007, 8.5, -4.015], [2.007, 2.833, -4.015], [-2.007, 2.833, -4.015], [-4.015, 4.245, -4.015], [-4.015, 9.911, -4.015], [-0.0, 4.245, -4.015], [-4.015, 5.667, -2.007], [-2.007, 7.089, -2.007], [4.015, 5.667, -2.007], [-6.022, 7.089, -2.007], [-0.0, 5.667, -2.007], [-2.007, 1.422, -2.007], [-2.007, 8.5, -0.0], [-6.022, 8.5, -0.0], [-2.007, 2.833, -0.0], [-4.015, 4.245, 0.0], [-4.015, 9.911, 0.0], [-0.0, 4.245, 0.0], [-4.015, 5.667, 2.007], [-2.007, 7.089, 2.007], [4.015, 5.667, 2.007], [-6.022, 7.089, 2.007], [-0.0, 5.667, 2.007], [-2.007, 1.422, 2.007], [-2.007, 8.5, 4.015], [-6.022, 8.5, 4.015], [-2.007, 2.833, 4.015], [-4.015, 4.245, 4.015], [-4.015, 9.911, 4.015], [-0.0, 4.245, 4.015], [-4.015, 5.667, 6.022], [-2.007, 7.089, 6.022], [4.015, 5.667, 6.022], [-6.022, 7.089, 6.022], [-0.0, 5.667, 6.022], [-2.007, 1.422, 6.022], [0.001, 4.234, 8.013], [-4.017, 4.245, 8.038], [-4.024, 9.912, 8.047], [-2.01, 2.832, 8.025], [-2.014, 8.505, 8.024], [-6.024, 8.489, 8.041], [0.005, 5.672, 9.998], [-4.022, 5.677, 10.046], [-4.024, 11.312, 10.084], [-2.006, 7.091, 10.026], [2.007, 7.093, 10.038], [-6.034, 7.081, 10.063], [0.013, 4.217, 11.98], [-2.037, 2.886, 12.012], [-4.04, 4.276, 12.076], [-2.011, 8.494, 12.036], [-4.026, 9.891, 12.12], [-6.011, 8.448, 12.107], [0.038, 5.75, 13.868], [2.027, 7.181, 14.024], [-3.989, 5.689, 14.107], [-4.079, 11.317, 14.148], [-1.976, 7.134, 14.076], [-6.075, 7.107, 14.19], [-1.964, 9.298, 16.01], [0.495, 3.837, 15.965], [-3.328, 4.768, 16.418], [-4.685, 10.357, 16.44], [1.38, 7.47, 16.772], [-4.85, 7.434, 16.956], [-1.568, 6.838, 18.287], [0.338, 1.173, 18.294], [-1.365, 3.901, 18.378], [-3.388, 9.403, 18.916], [1.609, 4.596, 19.095], [-4.459, 4.57, 19.27], [-4.898, 7.47, 20.739], [1.138, 7.534, 20.601], [-1.904, 8.256, 21.072], [0.068, 2.672, 20.834], [-3.714, 10.958, 21.526], [-1.718, 5.204, 21.342], [-4.579, 4.678, 22.981], [1.377, 4.705, 22.82], [-0.485, 7.205, 23.313], [-6.526, 7.316, 23.341], [-3.438, 8.198, 23.822], [-1.426, 2.571, 23.675]]}, "structure_relaxed_in_r2scan": {"lattice_angstrom": [[4.015, 5.667, 0.0], [-8.029, 5.667, 0.0], [4.397, -0.984, 42.784]], "species": ["Pb", "Pb", "Au", "Au", "Pb", "Pb", "Pb", "Pb", "Au", "Au", "Pb", "Pb", "Au", "Al", "Al", "As", "Al", "As", "As", "As", "As", "As", "Ga", "Ga", "Ga", "Al", "Al", "Al", "As", "As", "As", "Ga", "As", "Ga", "As", "Ga", "As", "Al", "Al", "Al", "As", "As", "As", "Ga", "As", "Ga", "As", "Ga", "As", "Al", "Al", "Al", "As", "As", "As", "Ga", "As", "Ga", "As", "Ga", "As", "Al", "Al", "Al", "As", "As", "As", "Ga", "As", "Ga", "As", "Ga", "As", "As", "As", "As", "Al", "Al", "Al", "Ga", "Ga", "Ga", "As", "As", "As", "As", "Al", "As", "Al", "As", "Al", "Ga", "As", "Ga", "Ga", "As", "As", "Pb", "Pb", "Au", "Au", "Pb", "Pb", "Pb", "Pb", "Au", "Au", "Pb", "Pb", "Pb", "Pb", "Au", "Au", "Pb", "Pb", "Pb", "Pb", "Au", "Au", "Pb", "Pb"], "cartesian_positions_angstrom": [[-0.04, 6.464, -17.186], [-6.179, 6.439, -17.321], [-3.006, 7.255, -17.298], [-1.122, 1.605, -17.206], [-2.908, 4.095, -16.84], [-4.882, 9.55, -16.804], [-1.669, 8.898, -15.243], [-0.001, 3.748, -15.175], [1.673, 7.562, -14.448], [-5.857, 7.618, -14.462], [-8.098, 5.807, -14.287], [-3.589, 5.943, -14.186], [-0.834, 6.622, -13.527], [-2.045, 2.846, -12.139], [-6.062, 8.6, -12.151], [-0.079, 4.403, -12.124], [-1.892, 8.407, -12.008], [-3.941, 9.83, -12.003], [-4.023, 4.272, -11.94], [2.025, 7.076, -10.103], [-6.055, 7.141, -10.115], [-2.005, 7.074, -9.967], [-3.996, 11.318, -10.037], [0.008, 5.665, -10.01], [-4.045, 5.715, -9.992], [-2.007, 2.816, -8.067], [-6.027, 8.495, -8.051], [-2.012, 8.525, -8.005], [-4.022, 9.92, -8.019], [0.001, 4.235, -8.019], [-4.013, 4.255, -8.018], [-4.015, 5.667, -6.022], [-2.007, 7.089, -6.022], [4.015, 5.667, -6.022], [-6.022, 7.089, -6.022], [0.0, 5.667, -6.022], [-2.007, 1.422, -6.022], [-2.007, 8.5, -4.015], [2.007, 2.833, -4.015], [-2.007, 2.833, -4.015], [-4.015, 4.245, -4.015], [-4.015, 9.911, -4.015], [0.0, 4.245, -4.015], [-4.015, 5.667, -2.007], [-2.007, 7.089, -2.007], [4.015, 5.667, -2.007], [-6.022, 7.089, -2.007], [0.0, 5.667, -2.007], [-2.007, 1.422, -2.007], [-2.007, 8.5, 0.0], [-6.022, 8.5, 0.0], [-2.007, 2.833, 0.0], [-4.015, 4.245, 0.0], [-4.015, 9.911, 0.0], [0.0, 4.245, 0.0], [-4.015, 5.667, 2.007], [-2.007, 7.089, 2.007], [4.015, 5.667, 2.007], [-6.022, 7.089, 2.007], [0.0, 5.667, 2.007], [-2.007, 1.422, 2.007], [-2.007, 8.5, 4.015], [-6.022, 8.5, 4.015], [-2.007, 2.833, 4.015], [-4.015, 4.245, 4.015], [-4.015, 9.911, 4.015], [0.0, 4.245, 4.015], [-4.015, 5.667, 6.022], [-2.007, 7.089, 6.022], [4.015, 5.667, 6.022], [-6.022, 7.089, 6.022], [0.0, 5.667, 6.022], [-2.007, 1.422, 6.022], [0.002, 4.245, 8.011], [-4.015, 4.257, 8.039], [-4.022, 9.925, 8.047], [-2.01, 2.839, 8.025], [-2.012, 8.514, 8.02], [-6.023, 8.496, 8.041], [0.007, 5.684, 9.994], [-4.02, 5.687, 10.051], [-4.023, 11.331, 10.078], [-2.003, 7.1, 10.017], [2.008, 7.106, 10.039], [-6.031, 7.094, 10.064], [0.012, 4.242, 11.97], [-2.031, 2.9, 12.018], [-4.032, 4.302, 12.086], [-2.004, 8.519, 12.014], [-4.024, 9.909, 12.095], [-6.016, 8.472, 12.105], [0.018, 5.753, 13.889], [2.028, 7.165, 14.012], [-3.997, 5.722, 14.139], [-4.068, 11.313, 14.148], [-1.985, 7.152, 14.035], [-6.09, 7.146, 14.196], [-1.876, 9.262, 15.993], [0.522, 3.841, 15.96], [-3.254, 4.803, 16.432], [-4.617, 10.258, 16.389], [1.286, 7.543, 16.725], [-4.858, 7.338, 17.039], [-1.601, 6.829, 18.271], [0.277, 1.172, 18.281], [-1.347, 3.92, 18.385], [-3.375, 9.39, 18.887], [1.599, 4.524, 19.088], [-4.53, 4.589, 19.346], [-4.919, 7.485, 20.729], [1.068, 7.488, 20.548], [-1.942, 8.201, 21.098], [0.001, 2.638, 20.841], [-3.715, 10.964, 21.492], [-1.741, 5.139, 21.328], [-4.592, 4.676, 22.971], [1.397, 4.703, 22.804], [-0.396, 7.114, 23.282], [-6.508, 7.279, 23.306], [-3.309, 8.226, 23.811], [-1.352, 2.598, 23.664]]}}, {"contact_face": "(110)", "contact_strains_percent": [-1.5, -4.0], "area_angstrom2": 113.8, "formula": "Al35As70Au22Ga34Pb48", "electron_barrier_eV": 1.06, "hole_barrier_eV": 0.68, "interface_energy_J_per_m2": 0.71, "rough_electron_barriers_at_the_semiconductors_upper_and_lower_faces_from_the_field_in_its_middle_eV": [1.14, 0.98], "k_mesh": [6, 2, 1], "largest_force_eV_per_angstrom": 0.078, "relaxation_settled": true, "thickest_mixed_layer_angstrom": 0.0, "contact_atoms": 70, "contact_atoms_over_3.6_angstrom_from_the_semiconductors": 53, "structure_from_the_learned_potential": {"lattice_angstrom": [[0.0, 5.667, 0.0], [-20.073, 0.0, 0.0], [-1.21, -0.573, 45.158]], "species": ["Pb", "Pb", "Pb", "Pb", "Pb", "Pb", "Pb", "Pb", "Pb", "Pb", "Pb", "As", "As", "As", "As", "As", "Ga", "Ga", "Ga", "Ga", "Al", "Al", "Al", "Al", "Al", "As", "As", "As", "As", "As", "As", "As", "As", "As", "As", "Ga", "Ga", "Ga", "Ga", "Ga", "Al", "Al", "Al", "Al", "Al", "As", "As", "As", "As", "As", "Ga", "As", "Ga", "As", "Ga", "As", "Ga", "As", "Ga", "As", "Al", "Al", "Al", "Al", "Al", "As", "As", "As", "As", "As", "Ga", "As", "Ga", "As", "Ga", "As", "Ga", "As", "Ga", "As", "Al", "Al", "Al", "Al", "Al", "As", "As", "As", "As", "As", "Ga", "As", "Ga", "As", "Ga", "As", "Ga", "As", "Ga", "As", "Al", "Al", "Al", "Al", "Al", "As", "As", "As", "As", "As", "Ga", "As", "Ga", "As", "Ga", "As", "Ga", "As", "Ga", "As", "As", "As", "As", "As", "As", "Al", "Al", "Al", "Al", "Al", "Ga", "Ga", "Ga", "Ga", "As", "As", "Ga", "As", "As", "As", "As", "As", "Al", "Al", "As", "Al", "As", "As", "Al", "Al", "Au", "Au", "Pb", "Pb", "Au", "Au", "Au", "Au", "Pb", "Pb", "Pb", "Pb", "Pb", "Pb", "Pb", "Pb", "Pb", "Pb", "Pb", "Pb", "Pb", "Pb", "Pb", "Au", "Au", "Au", "Au", "Au", "Au", "Au", "Au", "Pb", "Pb", "Pb", "Pb", "Pb", "Pb", "Pb", "Pb", "Pb", "Pb", "Pb", "Pb", "Pb", "Pb", "Pb", "Pb", "Au", "Au", "Au", "Au", "Au", "Au", "Au", "Au", "Pb", "Pb", "Pb", "Pb"], "cartesian_positions_angstrom": [[-16.538, 3.856, -17.513], [-11.709, 1.113, -17.632], [-3.295, 3.958, -17.473], [-8.431, 1.074, -17.482], [-18.368, 0.988, -17.638], [-6.636, 3.856, -17.38], [-1.59, 1.174, -17.386], [-13.205, 3.612, -16.219], [-19.552, 3.739, -15.908], [-9.925, 3.866, -15.7], [-16.044, 5.574, -14.61], [-6.006, 1.534, -14.34], [-2.011, 1.48, -14.24], [-13.876, 1.649, -14.219], [-18.228, 1.678, -14.21], [-10.048, 1.462, -14.108], [-12.075, 5.605, -14.124], [-0.006, 5.78, -13.862], [-7.972, 0.291, -13.684], [-4.041, 0.335, -13.631], [-6.025, 2.771, -12.162], [-1.967, 2.805, -12.13], [-14.044, 2.84, -12.077], [-18.026, 2.849, -12.057], [-10.097, 2.82, -12.036], [-16.039, 4.274, -12.095], [-4.014, 4.192, -12.042], [-8.033, 4.199, -12.029], [-12.053, 4.281, -12.031], [-20.056, 4.242, -11.981], [-6.014, 1.417, -10.086], [-2.018, 1.428, -10.072], [-14.05, 1.433, -10.057], [-18.058, 1.42, -10.054], [-10.02, 1.419, -10.027], [-16.047, 5.658, -10.062], [-12.047, 5.683, -10.018], [-8.018, 5.655, -10.009], [-4.011, 5.649, -10.015], [-0.003, 5.682, -9.993], [-6.02, 2.815, -8.045], [-14.057, 2.829, -8.036], [-18.055, 2.828, -8.038], [-2.007, 2.824, -8.039], [-10.04, 2.834, -8.022], [-16.057, 4.248, -8.038], [-12.046, 4.24, -8.026], [-8.022, 4.229, -8.02], [-4.016, 4.229, -8.023], [0.0, 4.233, -8.018], [-16.059, 0.0, -6.022], [-18.066, 1.422, -6.022], [-12.044, 0.0, -6.022], [-14.051, 1.422, -6.022], [-8.029, 0.0, -6.022], [-10.037, 1.422, -6.022], [-4.015, 0.0, -6.022], [-6.022, 1.422, -6.022], [-0.0, 0.0, -6.022], [-2.007, 1.422, -6.022], [-18.066, 2.833, -4.015], [-14.051, 2.833, -4.015], [-10.037, 2.833, -4.015], [-6.022, 2.833, -4.015], [-2.007, 2.833, -4.015], [-16.059, 4.245, -4.015], [-12.044, 4.245, -4.015], [-8.029, 4.245, -4.015], [-4.015, 4.245, -4.015], [-0.0, 4.245, -4.015], [-16.059, 0.0, -2.007], [-18.066, 1.422, -2.007], [-12.044, 0.0, -2.007], [-14.051, 1.422, -2.007], [-8.029, 0.0, -2.007], [-10.037, 1.422, -2.007], [-4.015, 0.0, -2.007], [-6.022, 1.422, -2.007], [-0.0, 0.0, -2.007], [-2.007, 1.422, -2.007], [-18.066, 2.833, -0.0], [-14.051, 2.833, -0.0], [-10.037, 2.833, -0.0], [-6.022, 2.833, -0.0], [-2.007, 2.833, -0.0], [-16.059, 4.245, 0.0], [-12.044, 4.245, 0.0], [-8.029, 4.245, 0.0], [-4.015, 4.245, 0.0], [-0.0, 4.245, 0.0], [-16.059, 0.0, 2.007], [-18.066, 1.422, 2.007], [-12.044, 0.0, 2.007], [-14.051, 1.422, 2.007], [-8.029, 0.0, 2.007], [-10.037, 1.422, 2.007], [-4.015, 0.0, 2.007], [-6.022, 1.422, 2.007], [-0.0, 0.0, 2.007], [-2.007, 1.422, 2.007], [-18.066, 2.833, 4.015], [-14.051, 2.833, 4.015], [-10.037, 2.833, 4.015], [-6.022, 2.833, 4.015], [-2.007, 2.833, 4.015], [-16.059, 4.245, 4.015], [-12.044, 4.245, 4.015], [-8.029, 4.245, 4.015], [-4.015, 4.245, 4.015], [-0.0, 4.245, 4.015], [-16.059, 0.0, 6.022], [-18.066, 1.422, 6.022], [-12.044, 0.0, 6.022], [-14.051, 1.422, 6.022], [-8.029, 0.0, 6.022], [-10.037, 1.422, 6.022], [-4.015, 0.0, 6.022], [-6.022, 1.422, 6.022], [-0.0, 0.0, 6.022], [-2.007, 1.422, 6.022], [-8.024, 4.214, 7.997], [-4.021, 4.215, 7.998], [-12.071, 4.234, 8.022], [-20.056, 4.237, 8.027], [-16.064, 4.286, 8.076], [-2.001, 2.846, 8.001], [-10.051, 2.846, 8.015], [-6.019, 2.794, 8.049], [-18.046, 2.831, 8.058], [-14.083, 2.828, 8.063], [-8.055, 5.65, 9.974], [-12.06, 5.692, 9.999], [-3.986, 5.58, 10.025], [-20.054, 5.69, 10.013], [-2.014, 1.392, 9.963], [-10.043, 1.412, 9.999], [-16.071, 5.702, 10.13], [-6.002, 1.33, 10.047], [-14.048, 1.478, 10.139], [-18.082, 1.493, 10.136], [-8.09, 4.157, 11.912], [-3.994, 4.142, 12.03], [-1.914, 2.784, 11.968], [-6.052, 2.809, 11.991], [-11.985, 4.353, 12.088], [-10.095, 2.693, 12.099], [-0.092, 4.463, 12.162], [-16.093, 4.29, 12.164], [-14.044, 2.911, 12.202], [-18.162, 2.936, 12.195], [-11.049, 0.64, 13.469], [-1.07, 0.912, 13.468], [-3.835, 0.388, 14.101], [-7.488, 5.182, 14.413], [-18.563, 1.724, 14.335], [-13.708, 1.731, 14.363], [-6.144, 2.114, 14.38], [-9.025, 2.151, 14.494], [-16.129, 5.965, 14.436], [-1.016, 3.342, 15.077], [-11.49, 3.534, 15.061], [-4.394, 3.391, 16.592], [-14.627, 3.416, 16.771], [-19.615, 0.464, 16.853], [-17.865, 3.392, 16.73], [-9.606, 0.37, 17.015], [-12.813, 0.516, 16.937], [-7.688, 3.142, 17.036], [-2.72, 0.549, 17.17], [-6.188, 0.386, 18.38], [-1.211, 3.332, 18.565], [-16.226, 0.551, 18.278], [-11.171, 3.257, 18.547], [-8.681, 1.824, 19.678], [-3.785, 4.691, 19.623], [-18.708, 1.926, 19.395], [-13.782, 4.744, 19.505], [-8.662, 4.683, 19.705], [-3.812, 1.887, 19.617], [-18.68, 4.76, 19.52], [-13.764, 1.923, 19.48], [-11.25, 0.446, 20.643], [-6.221, 3.262, 20.743], [-1.186, 0.493, 20.61], [-16.24, 3.306, 20.586], [-9.609, 3.281, 22.385], [-4.587, 0.462, 22.354], [-19.625, 3.298, 22.221], [-14.621, 0.46, 22.213], [-7.82, 0.456, 22.426], [-2.796, 3.297, 22.33], [-17.856, 0.477, 22.198], [-12.839, 3.285, 22.238], [-6.227, 3.299, 24.096], [-1.18, 0.465, 24.025], [-16.199, 3.268, 23.947], [-11.202, 0.46, 24.04], [-8.671, 4.744, 25.162], [-3.745, 1.895, 25.077], [-18.619, 4.682, 24.942], [-13.767, 1.891, 24.957], [-8.724, 1.918, 25.142], [-3.753, 4.754, 25.071], [-18.647, 1.842, 24.961], [-13.806, 4.72, 24.961], [-11.341, 3.286, 26.135], [-6.195, 0.508, 26.405], [-1.141, 3.302, 25.972], [-16.202, 0.422, 26.264]]}, "structure_relaxed_in_r2scan": {"lattice_angstrom": [[0.0, 5.667, 0.0], [-20.073, 0.0, 0.0], [-1.273, -0.592, 45.092]], "species": ["Pb", "Pb", "Pb", "Pb", "Pb", "Pb", "Pb", "Pb", "Pb", "Pb", "Pb", "As", "As", "As", "As", "As", "Ga", "Ga", "Ga", "Ga", "Al", "Al", "Al", "Al", "Al", "As", "As", "As", "As", "As", "As", "As", "As", "As", "As", "Ga", "Ga", "Ga", "Ga", "Ga", "Al", "Al", "Al", "Al", "Al", "As", "As", "As", "As", "As", "Ga", "As", "Ga", "As", "Ga", "As", "Ga", "As", "Ga", "As", "Al", "Al", "Al", "Al", "Al", "As", "As", "As", "As", "As", "Ga", "As", "Ga", "As", "Ga", "As", "Ga", "As", "Ga", "As", "Al", "Al", "Al", "Al", "Al", "As", "As", "As", "As", "As", "Ga", "As", "Ga", "As", "Ga", "As", "Ga", "As", "Ga", "As", "Al", "Al", "Al", "Al", "Al", "As", "As", "As", "As", "As", "Ga", "As", "Ga", "As", "Ga", "As", "Ga", "As", "Ga", "As", "As", "As", "As", "As", "As", "Al", "Al", "Al", "Al", "Al", "Ga", "Ga", "Ga", "Ga", "As", "As", "Ga", "As", "As", "As", "As", "As", "Al", "Al", "As", "Al", "As", "As", "Al", "Al", "Au", "Au", "Pb", "Pb", "Au", "Au", "Au", "Au", "Pb", "Pb", "Pb", "Pb", "Pb", "Pb", "Pb", "Pb", "Pb", "Pb", "Pb", "Pb", "Pb", "Pb", "Pb", "Au", "Au", "Au", "Au", "Au", "Au", "Au", "Au", "Pb", "Pb", "Pb", "Pb", "Pb", "Pb", "Pb", "Pb", "Pb", "Pb", "Pb", "Pb", "Pb", "Pb", "Pb", "Pb", "Au", "Au", "Au", "Au", "Au", "Au", "Au", "Au", "Pb", "Pb", "Pb", "Pb"], "cartesian_positions_angstrom": [[-16.518, 3.864, -17.567], [-11.674, 1.214, -17.638], [-3.267, 3.946, -17.427], [-8.403, 1.079, -17.451], [-18.285, 0.978, -17.638], [-6.591, 3.856, -17.324], [-1.458, 1.129, -17.367], [-13.278, 3.626, -16.146], [-19.61, 3.707, -15.94], [-9.932, 3.851, -15.72], [-16.064, 5.544, -14.602], [-6.017, 1.535, -14.322], [-2.03, 1.498, -14.219], [-13.908, 1.637, -14.186], [-18.226, 1.683, -14.211], [-10.059, 1.448, -14.102], [-12.096, 5.626, -14.104], [-0.016, 5.792, -13.904], [-7.986, 0.242, -13.755], [-4.044, 0.343, -13.62], [-6.035, 2.766, -12.147], [-1.968, 2.813, -12.118], [-14.055, 2.839, -12.059], [-18.039, 2.848, -12.064], [-10.096, 2.813, -12.037], [-16.047, 4.273, -12.06], [-4.023, 4.187, -12.043], [-8.038, 4.192, -12.037], [-12.057, 4.278, -12.021], [-20.062, 4.252, -11.999], [-6.02, 1.413, -10.077], [-2.017, 1.426, -10.068], [-14.053, 1.429, -10.041], [-18.064, 1.422, -10.052], [-10.03, 1.414, -10.026], [-16.055, 5.662, -10.053], [-12.052, 5.682, -10.02], [-8.024, 5.656, -10.024], [-4.013, 5.652, -10.024], [-0.003, 5.68, -10.01], [-6.022, 2.819, -8.046], [-14.058, 2.835, -8.033], [-18.059, 2.831, -8.039], [-2.005, 2.826, -8.041], [-10.04, 2.836, -8.025], [-16.059, 4.254, -8.03], [-12.046, 4.246, -8.025], [-8.025, 4.237, -8.025], [-4.017, 4.235, -8.024], [-0.001, 4.241, -8.02], [-16.059, 0.0, -6.022], [-18.066, 1.422, -6.022], [-12.044, 0.0, -6.022], [-14.051, 1.422, -6.022], [-8.029, 0.0, -6.022], [-10.037, 1.422, -6.022], [-4.015, 0.0, -6.022], [-6.022, 1.422, -6.022], [0.0, 0.0, -6.022], [-2.007, 1.422, -6.022], [-18.066, 2.833, -4.015], [-14.051, 2.833, -4.015], [-10.037, 2.833, -4.015], [-6.022, 2.833, -4.015], [-2.007, 2.833, -4.015], [-16.059, 4.245, -4.015], [-12.044, 4.245, -4.015], [-8.029, 4.245, -4.015], [-4.015, 4.245, -4.015], [0.0, 4.245, -4.015], [-16.059, 0.0, -2.007], [-18.066, 1.422, -2.007], [-12.044, 0.0, -2.007], [-14.051, 1.422, -2.007], [-8.029, 0.0, -2.007], [-10.037, 1.422, -2.007], [-4.015, 0.0, -2.007], [-6.022, 1.422, -2.007], [0.0, 0.0, -2.007], [-2.007, 1.422, -2.007], [-18.066, 2.833, 0.0], [-14.051, 2.833, 0.0], [-10.037, 2.833, 0.0], [-6.022, 2.833, 0.0], [-2.007, 2.833, 0.0], [-16.059, 4.245, 0.0], [-12.044, 4.245, 0.0], [-8.029, 4.245, 0.0], [-4.015, 4.245, 0.0], [0.0, 4.245, 0.0], [-16.059, 0.0, 2.007], [-18.066, 1.422, 2.007], [-12.044, 0.0, 2.007], [-14.051, 1.422, 2.007], [-8.029, 0.0, 2.007], [-10.037, 1.422, 2.007], [-4.015, 0.0, 2.007], [-6.022, 1.422, 2.007], [0.0, 0.0, 2.007], [-2.007, 1.422, 2.007], [-18.066, 2.833, 4.015], [-14.051, 2.833, 4.015], [-10.037, 2.833, 4.015], [-6.022, 2.833, 4.015], [-2.007, 2.833, 4.015], [-16.059, 4.245, 4.015], [-12.044, 4.245, 4.015], [-8.029, 4.245, 4.015], [-4.015, 4.245, 4.015], [0.0, 4.245, 4.015], [-16.059, 0.0, 6.022], [-18.066, 1.422, 6.022], [-12.044, 0.0, 6.022], [-14.051, 1.422, 6.022], [-8.029, 0.0, 6.022], [-10.037, 1.422, 6.022], [-4.015, 0.0, 6.022], [-6.022, 1.422, 6.022], [0.0, 0.0, 6.022], [-2.007, 1.422, 6.022], [-8.021, 4.225, 8.004], [-4.017, 4.226, 8.002], [-12.067, 4.239, 8.017], [-20.054, 4.248, 8.025], [-16.062, 4.29, 8.072], [-1.998, 2.852, 8.006], [-10.045, 2.847, 8.024], [-6.016, 2.803, 8.054], [-18.046, 2.837, 8.06], [-14.078, 2.831, 8.066], [-8.053, 5.657, 9.989], [-12.056, 5.689, 9.995], [-3.978, 5.596, 10.028], [-20.053, 5.696, 10.012], [-2.007, 1.404, 9.969], [-10.043, 1.412, 10.007], [-16.072, 5.707, 10.125], [-5.997, 1.338, 10.056], [-14.049, 1.471, 10.135], [-18.079, 1.495, 10.132], [-8.08, 4.144, 11.911], [-3.978, 4.156, 12.022], [-1.901, 2.81, 11.974], [-6.024, 2.827, 11.993], [-11.98, 4.309, 12.032], [-10.079, 2.684, 12.122], [-0.07, 4.449, 12.124], [-16.087, 4.289, 12.146], [-14.043, 2.902, 12.192], [-18.148, 2.924, 12.198], [-11.069, 0.547, 13.433], [-1.025, 0.9, 13.426], [-3.817, 0.431, 14.109], [-7.49, 5.148, 14.44], [-18.538, 1.722, 14.343], [-13.659, 1.734, 14.346], [-6.198, 2.091, 14.373], [-9.137, 2.085, 14.526], [-16.087, 5.963, 14.431], [-1.051, 3.247, 15.191], [-11.521, 3.588, 15.18], [-4.475, 3.402, 16.673], [-14.628, 3.418, 16.765], [-19.637, 0.505, 16.901], [-17.849, 3.4, 16.752], [-9.652, 0.376, 17.059], [-12.82, 0.557, 16.959], [-7.724, 3.095, 17.047], [-2.707, 0.55, 17.193], [-6.19, 0.378, 18.319], [-1.202, 3.349, 18.551], [-16.236, 0.62, 18.203], [-11.179, 3.259, 18.54], [-8.698, 1.804, 19.712], [-3.822, 4.652, 19.586], [-18.707, 1.948, 19.436], [-13.821, 4.767, 19.43], [-8.63, 4.654, 19.67], [-3.848, 1.863, 19.595], [-18.649, 4.784, 19.506], [-13.783, 1.939, 19.499], [-11.249, 0.397, 20.636], [-6.254, 3.259, 20.797], [-1.217, 0.479, 20.636], [-16.235, 3.334, 20.611], [-9.627, 3.27, 22.368], [-4.58, 0.452, 22.323], [-19.656, 3.294, 22.175], [-14.627, 0.469, 22.188], [-7.82, 0.426, 22.389], [-2.807, 3.287, 22.297], [-17.86, 0.468, 22.18], [-12.855, 3.302, 22.149], [-6.228, 3.252, 24.056], [-1.209, 0.484, 23.999], [-16.16, 3.274, 23.872], [-11.148, 0.51, 23.956], [-8.632, 4.742, 25.144], [-3.76, 1.861, 25.112], [-18.627, 4.648, 24.833], [-13.711, 1.925, 24.917], [-8.716, 1.916, 25.143], [-3.809, 4.71, 25.02], [-18.659, 1.822, 24.894], [-13.767, 4.741, 24.907], [-11.316, 3.34, 26.132], [-6.175, 0.507, 26.466], [-1.15, 3.329, 25.956], [-16.196, 0.403, 26.181]]}}], "run_times": ["structure search with the learned potential PET-MAD, 2 runs (121 to 209 atoms): 444 to 632 s each on 16 vCPUs (Intel Xeon).", "r²SCAN relaxation of a contact's cell in our DFT code (121 atoms): 127 s on 16 vCPUs (Intel Xeon).", "r²SCAN single point of a contact's cell in our DFT code (121 atoms): 114 s on 32 vCPUs (Intel Xeon).", "r²SCAN single point of the bulk semiconductor in our DFT code (4 atoms): 3 s on 16 vCPUs (AMD EPYC).", "r²SCAN single points of the bulk references in our DFT code, 6 runs (1 to 6 atoms): 4 to 17 s each on 8 vCPUs (AMD EPYC, Intel Xeon).", "r²SCAN single points of the bulk references in our DFT code (1 atoms): 5 s on 16 vCPUs (AMD EPYC).", "r²SCAN relaxation of a contact's cell in our DFT code (209 atoms): 250 s on 32 vCPUs (Intel Xeon).", "r²SCAN single point of a contact's cell in our DFT code (209 atoms): 145 s on 60 vCPUs (AMD EPYC)."]}